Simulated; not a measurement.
{"about": "The threshold displacement energy is the least kinetic energy that one atom of a crystal has to be given for a defect to be left behind. It decides which ions and electrons damage the crystal in plasma etching, ion implantation and electron microscopy, and it depends strongly on the direction of the kick.", "case": "C, bonded to 4 Si, in SiC (zinc blende structure), kicked in one direction (random direction 6, along [0.17 −1 0.01], 48° from pointing at a bonded neighbour)", "series": ["Displacing C, bonded to 4 Si, in SiC (zinc blende structure), as the kick's direction (indexed in cubic axes) changes", "Displacing an atom X, bonded to 4 A, in crystals AX of the zinc blende structure, with the kick's direction fixed (random direction 6, along [0.17 −1 0.01], 48° from pointing at a bonded neighbour), as the crystal changes"], "method": "Born–Oppenheimer molecular dynamics in r²SCAN, in VASP (plane waves to 400 eV, the PAW files Si_GW, C_GW_new, the Γ point alone, no spin, and Gaussian smearing of 0.1 eV), in a cell of 184 atoms at the lattice constants of r²SCAN. One atom of the relaxed crystal is given the kick, and our own velocity Verlet integrator moves the atoms on VASP's forces. Friction on the half of the atoms that lie farthest from the kick stands in for the rest of the crystal. A trajectory ends once every atom is back on a site of its own element, though not necessarily its first one, or once the damage has stopped changing. What is left is then relaxed, and counts as damage if an atom is still out of place and the cell lies over 0.5 eV above the perfect one. The kick is raised in strides of 20%, or more while no atom gets far, and the first stride that leaves damage is halved. Where an atom first went over 1.8 bonds and came back, at under two thirds of the threshold, the kicks 9.5% on either side are tried too.", "limits": "The nuclei are classical and start at rest, with no thermal or zero-point motion, which would blur the threshold. The electrons stay in their lowest state without spin, so excited states and doping play no part. The cell as a whole is neutral, though a vacancy and an interstitial in it can take opposite charges. Damage counts as lasting if it's still there at the end, however small the barrier to its healing, so much of it may not survive at room temperature. A stronger kick doesn't always leave more damage, and a narrow window of damage can be missed between the kicks that were tried, or below them.", "tests_of_the_method": "The cell's size, the friction and the rules for ending a trajectory were tested without DFT, on 180 thresholds in eight classical models of Si, diamond, SiC, GaN, CdTe, quartz and MgO, against longer runs in cells of about 4,000 atoms with no friction, and with the damage relaxed in both. Of the thresholds for any damage, 60% were the same and 86% within 20%, but 8% differed by over a factor of 1.5, and those for a vacancy and an interstitial did about as well. In the same models a search in steps of 9.5% found a lower window of damage in a tenth of the cases, a median 30% lower. The PAW files' errors at short range are from two free atoms' energy in r²SCAN, in VASP at 400 eV, less that with all electrons, in PySCF. Of 24 relaxed vacancy–interstitial pairs that were drawn at random (in Al2O3, AlN, GaAs, Ge, MgO, Si3N4, SiC, SiGe, SiO2), and run for 0.5 ps at about 250 K, 24 lasted. ", "lab_check": "In tetrahedral semiconductors this method passed its check against measurements. It sets r²SCAN's least threshold for a vacancy and an interstitial, over 10 to 16 directions, against one study's least threshold for each atom, as measured by irradiation with electrons: Si in Si, 10.4 against 12.9 eV (−19%, Loferski and Rappaport, Phys. Rev. 111, 432 (1958)); Ge in Ge, 9.52 against 14.5 eV (−34%, Loferski and Rappaport, Phys. Rev. 111, 432 (1958)); C in diamond, 31.1 against 35 eV (−11%, Phys. Rev. B 14, 3690 (1976)); C in SiC (3C), 18 against 21 eV (−14%, Limoge, C. R. Physique 9, 370 (2008)); As in GaAs, 10.4 against 10 eV (+4%, Barry et al., IEEE Trans. Nucl. Sci. 37, 1726 (1990)); P in InP, 10.4 against 8 eV (+30%, Massarani and Bourgoin, Phys. Rev. B 34, 2470 (1986)); Ga in GaN, 23.7 against 19 eV (+25%, IEEE Trans. Nucl. Sci. (2002)). The median error is 19%, against a pass mark of 25%. Of the 13 pairs whose measured values differ by a factor of 1.5 or more, 11 are in the right order, against a mark of 80%, and the error in their log ratios is 32% of those ratios' size, against a mark of 50%. Our rule for an empty site was changed after InP's first results had been seen. That is 7 of the 14 atoms that were planned, and the rest were left out for their cost and their little use in chips. Indium in InP wasn't among them, as its two measurements disagree (3 to 4 eV, and 6.7), but our 10.4 eV is at least 55% over both, and with 6.7 the pairs' order would just miss its mark. Our damage may be among any element and has to last only a picosecond or less, whereas a measurement is put down to one element, and sees only defects that last far longer.", "crystal_in_r²SCAN": {"name": "SiC (zinc blende structure)", "axes_in_which_directions_are_indexed_Å": {"a": [4.356, 0.0, 0.0], "b": [0.0, 4.356, 0.0], "c": [0.0, 0.0, 4.356]}, "volume_per_atom_Å³": 10.33, "masses_Da": {"Si": 28.08, "C": 12.01}, "shortest_distance_between_the_supercell's_images_Å": 13.4, "the_struck_atom's_bonds_Å": {"Si": [1.89, 1.89, 1.89, 1.89]}, "the_struck_atom's_Bader_charge": -2.74, "mean_Bader_charges": {"Si": 2.74, "C": -2.74}}, "direction": {"name": "random direction 6, along [0.17 −1 0.01], 48° from pointing at a bonded neighbour", "unit_vector": [0.166, -0.986, 0.014], "atoms_near_its_line": [{"element": "Si", "ahead_Å": 0.88, "aside_Å": 1.67}, {"element": "Si", "ahead_Å": 1.27, "aside_Å": 1.4}, {"element": "C", "ahead_Å": 2.51, "aside_Å": 1.79}, {"element": "Si", "ahead_Å": 3.39, "aside_Å": 1.25}, {"element": "C", "ahead_Å": 4.3, "aside_Å": 0.72}]}, "threshold_displacement_energy_in_r²SCAN": {"for_any_lasting_damage": {"eV": 19.7, "between_eV": [18.8, 20.6]}, "for_a_vacancy_and_an_interstitial": {"eV": 19.7, "between_eV": [18.8, 20.6]}, "about": "Each is the middle of the two kicks that it lies between. The second needs an empty site: one that is left over when as many sites as possible are each given an atom of their own, within 0.8 of their shortest bond, or 0.65 for an atom of another element that has a nearer site. The second is usually sought up to three times the first, or 153 eV. The first also counts switched bonds and swapped atoms, if they cost over 0.5 eV. Either counts damage among any of the crystal's elements, and not only the struck one."}, "kicks_tried_in_r²SCAN": [{"kick_eV": 11.9, "outcome": "no damage: the crystal healed", "farthest_move_of_the_struck_atom_Å": 1.37, "most_kinetic_energy_of_another_atom_eV": 1.9, "fs": 80, "steps": 48, "drift_in_energy_as_percent_of_the_kick": 0.8}, {"kick_eV": 14.3, "outcome": "no damage: the crystal healed", "farthest_move_of_the_struck_atom_Å": 1.94, "most_kinetic_energy_of_another_atom_eV": 2.0, "fs": 90, "steps": 50, "drift_in_energy_as_percent_of_the_kick": 0.9}, {"kick_eV": 17.2, "outcome": "no damage: the crystal healed", "farthest_move_of_the_struck_atom_Å": 2.29, "most_kinetic_energy_of_another_atom_eV": 2.1, "fs": 84, "steps": 54, "drift_in_energy_as_percent_of_the_kick": 0.2}, {"kick_eV": 18.8, "outcome": "no damage: the crystal healed", "farthest_move_of_the_struck_atom_Å": 2.45, "most_kinetic_energy_of_another_atom_eV": 2.1, "fs": 87, "steps": 64, "drift_in_energy_as_percent_of_the_kick": -0.1}, {"kick_eV": 20.6, "outcome": "damage (empty sites: 1 C; atoms between sites or sharing one: 2 C)", "farthest_move_of_the_struck_atom_Å": 3.8, "most_kinetic_energy_of_another_atom_eV": 1.4, "stored_energy_eV": 11.51, "fs": 285, "steps": 126, "drift_in_energy_as_percent_of_the_kick": 2.9}], "course_of_the_weakest_damaging_kick_in_r²SCAN": {"kick_eV": 20.6, "columns": ["fs", "the struck atom's distance from its site, Å", "its kinetic energy, eV", "the cell's potential energy, eV"], "rows": [[2.51, 0.45, 18.21, 2.39], [3.17, 0.56, 17.0, 3.59], [5.3, 0.89, 12.91, 7.42], [7.76, 1.21, 9.82, 9.78], [10.54, 1.54, 8.4, 10.57], [16.77, 2.19, 4.85, 13.94], [25.39, 2.61, 1.6, 15.82], [35.58, 2.77, 0.08, 17.88], [54.04, 3.01, 0.13, 18.18], [81.94, 3.14, 0.31, 16.38], [120.74, 3.49, 0.2, 16.8], [180.21, 3.8, 0.15, 16.47], [269.95, 3.34, 0.5, 14.19]], "highest_potential_energy": {"eV": 18.3, "as_percent_of_the_kick": 89, "fs": 51.4, "the_struck_atom's_distance_from_its_site_Å": 2.99}, "most_kinetic_energy_of_another_atom": {"element": "Si", "eV": 1.45, "fs": 25.4}, "closest_approaches_Å": {"C–C": 1.17, "C–Si": 1.49, "Si–Si": 2.19}, "error_of_the_PAW_files_for_two_free_atoms_that_close_as_percent_of_the_kick": {"C–C": 0.2, "C–Si": 0.0}}, "what_it_leaves_in_r²SCAN": {"kick_eV": 20.6, "the_struck_atom_ends": "sharing a site of C with an atom of C, 3.5 Å from its start", "empty_sites": [{"element": "C", "from_the_struck_atom's_site_Å": 0.0}], "atoms_out_of_place": 2, "those_atoms": [{"atom": "the struck C (number 1)", "moved_Å": 3.52, "nearest_site": "C", "from_that_site_Å": 0.9, "from_the_nearest_empty_site_or_its_periodic_image_Å": 3.52, "shares_that_site_with_number": 17, "neighbours_Å": [["C", 1.36], ["Si", 1.72], ["Si", 2.03]]}, {"atom": "another C (number 17)", "moved_Å": 0.51, "nearest_site": "C", "from_that_site_Å": 0.51, "from_the_nearest_empty_site_or_its_periodic_image_Å": 4.68, "shares_that_site_with_number": 1, "neighbours_Å": [["C", 1.36], ["Si", 1.86], ["Si", 1.87], ["Si", 1.87]]}], "atoms_that_took_a_like_atom's_site": 0, "stored_energy_eV": 11.51, "stored_as_percent_of_the_kick": 56}, "energies_by_method": {"about": "Single points in VASP, without spin, on the r²SCAN structures from the kick of 20.6 eV, each less the perfect cell's energy in the same method. They show how far the methods agree on the energies behind the threshold, and aren't thresholds themselves.", "potential_energy_of_its_highest_frame": {"r²SCAN": {"eV": 18.3}, "PBEsol": {"eV": 16.57, "percent_over_r²SCAN": -9.5}, "RPBE": {"eV": 17.16, "percent_over_r²SCAN": -6.3}, "HSE06": {"eV": 18.56, "percent_over_r²SCAN": 1.4}, "with_other_settings": {"r²SCAN on four k-points": {"eV": 17.98, "percent_over_r²SCAN": -1.8}, "r²SCAN at 900 eV, with the PAW files Si_GW, C_h_GW": {"eV": 18.31, "percent_over_r²SCAN": 0.1}}, "the_methods_agree_on_its_sign": true}, "energy_stored_in_the_relaxed_damage": {"r²SCAN": {"eV": 11.51}, "PBEsol": {"eV": 10.44, "percent_over_r²SCAN": -9.3}, "RPBE": {"eV": 10.72, "percent_over_r²SCAN": -6.8}, "HSE06": {"eV": 11.48, "percent_over_r²SCAN": -0.2}, "with_other_settings": {"r²SCAN on four k-points": {"eV": 11.51, "percent_over_r²SCAN": 0.0}, "r²SCAN at 900 eV, with the PAW files Si_GW, C_h_GW": {"eV": 11.51, "percent_over_r²SCAN": 0.0}}, "the_methods_agree_on_its_sign": true}, "spin": "In r²SCAN, a start from parallel moments on the atoms around the damage finds no lower state with spin."}, "projectiles_from_r²SCAN's_threshold_for_any_damage": {"about": "The least energy with which each could hand a free atom of this element 19.7 eV, in one head-on collision. These aren't a real ion's thresholds: it loses energy on its way in and pushes on several atoms at once, but in a compound can hand on more by way of another element's atom.", "ions_eV": {"H": 68.9, "He": 26.3, "B": 19.8, "F": 20.8, "Ar": 27.7, "As": 41.4, "Xe": 64.1}, "electron_keV": 98.4}, "repeats": [{"method": "r²SCAN in a larger cell, of 336 atoms", "about": "Its search began at the main one's two deciding kicks, and has the same steps of 9.5%, so a smaller change may not show. Even two runs of one kick with the same settings can end differently, as tiny differences grow, so a change needn't come from what was altered.", "threshold_for_any_lasting_damage_eV": 19.7, "percent_over_the_main_one": 0, "kicks_that_left_no_damage_eV": [18.8], "kicks_that_left_damage_eV": [20.6]}], "structures": {"about": "Lengths are in Å, positions are Cartesian, and atoms are counted from 0.", "primitive_cell": {"symbols": ["Si", "C"], "cell": [[0.0, 2.178, 2.178], [2.178, 0.0, 2.178], [2.178, 2.178, 0.0]], "positions": [[4.3559, 4.3559, 4.3559], [1.089, 1.089, 1.089]]}, "struck_atom_of_the_primitive_cell": 1, "supercell_in_primitive_vectors": [[5, -2, -3], [3, 3, -2], [4, -2, 2]], "struck_atom_of_the_supercell": {"number": 1, "starts_at": [1.089, 1.089, 1.089]}, "supercell_after_the_kick_of_20.6_eV": {"symbols": ["Si", "C", "Si", "C", "Si", "C", "Si", "C", "Si", "C", "Si", "C", "Si", "C", "Si", "C", "Si", "C", "Si", "C", "Si", "C", "Si", "C", "Si", "C", "Si", "C", "Si", "C", "Si", "C", "Si", "C", "Si", "C", "Si", "C", "Si", "C", "Si", "C", "Si", "C", "Si", "C", "Si", "C", "Si", "C", "Si", "C", "Si", "C", "Si", "C", "Si", "C", "Si", "C", "Si", "C", "Si", "C", "Si", "C", "Si", "C", "Si", "C", "Si", "C", "Si", "C", "Si", "C", "Si", "C", "Si", "C", "Si", "C", "Si", "C", "Si", "C", "Si", "C", "Si", "C", "Si", "C", "Si", "C", "Si", "C", "Si", "C", "Si", "C", "Si", "C", "Si", "C", "Si", "C", "Si", "C", "Si", "C", "Si", "C", "Si", "C", "Si", "C", "Si", "C", "Si", "C", "Si", "C", "Si", "C", "Si", "C", "Si", "C", "Si", "C", "Si", "C", "Si", "C", "Si", "C", "Si", "C", "Si", "C", "Si", "C", "Si", "C", "Si", "C", "Si", "C", "Si", "C", "Si", "C", "Si", "C", "Si", "C", "Si", "C", "Si", "C", "Si", "C", "Si", "C", "Si", "C", "Si", "C", "Si", "C", "Si", "C", "Si", "C", "Si", "C", "Si", "C", "Si", "C", "Si", "C", "Si", "C"], "cell": [[-10.8899, 4.3559, 6.5339], [2.178, 2.178, 13.0678], [0.0, 13.0678, 4.3559]], "positions": [[4.36, 4.35, 4.35], [0.87, -2.42, 1.32], [4.38, 6.51, 6.54], [1.11, 3.33, 3.28], [4.37, 10.87, 6.51], [1.12, 7.57, 3.21], [2.18, 6.52, 8.73], [-1.08, 3.29, 5.44], [4.35, 8.71, 8.71], [1.1, 5.46, 5.45], [4.36, 6.55, 10.88], [1.09, 3.28, 7.64], [-0.02, 8.71, 8.74], [-3.27, 5.45, 5.45], [2.16, 10.88, 8.73], [-1.09, 7.63, 5.46], [4.3, 13.06, 8.65], [1.38, 9.5, 5.16], [2.17, 8.72, 10.89], [-1.08, 5.44, 7.63], [4.35, 10.9, 10.88], [1.08, 7.63, 7.63], [4.37, 8.71, 13.05], [1.1, 5.43, 9.82], [-2.19, 8.7, 10.9], [-5.46, 5.44, 7.62], [-0.01, 10.9, 10.89], [-3.28, 7.61, 7.63], [2.17, 13.08, 10.89], [-1.2, 9.77, 7.73], [4.35, 15.24, 10.88], [1.04, 12.01, 7.75], [-0.02, 8.72, 13.06], [-3.27, 5.43, 9.8], [2.18, 10.89, 13.06], [-1.1, 7.61, 9.81], [4.36, 13.07, 13.07], [1.07, 9.8, 9.81], [2.18, 8.69, 15.21], [-1.07, 5.43, 11.99], [4.39, 10.87, 15.21], [1.07, 7.65, 11.97], [4.38, 8.7, 17.42], [1.07, 5.51, 14.14], [-4.37, 10.89, 10.91], [-7.6, 7.67, 7.64], [-2.19, 13.09, 10.9], [-5.43, 9.81, 7.62], [0.0, 15.27, 10.91], [-3.27, 12.0, 7.63], [2.18, 17.42, 10.89], [-1.02, 14.2, 7.55], [-4.35, 8.7, 13.07], [-7.73, 5.41, 9.69], [-2.18, 10.89, 13.07], [-5.46, 7.6, 9.8], [0.0, 13.07, 13.07], [-3.3, 9.79, 9.83], [2.18, 15.24, 13.08], [-1.11, 12.0, 9.81], [4.35, 17.42, 13.07], [1.09, 14.2, 9.82], [-2.2, 8.72, 15.26], [-5.48, 5.44, 11.95], [0.0, 10.89, 15.25], [-3.27, 7.61, 11.98], [2.2, 13.04, 15.23], [-1.1, 9.81, 11.98], [4.35, 15.24, 15.26], [1.09, 11.99, 11.98], [-0.01, 8.71, 17.43], [-3.28, 5.46, 14.14], [2.18, 10.77, 17.35], [-1.11, 7.64, 14.16], [4.47, 13.01, 17.31], [1.09, 9.8, 14.15], [2.18, 8.71, 19.61], [-1.09, 5.47, 16.32], [4.43, 10.77, 19.61], [1.09, 7.64, 16.33], [-4.35, 13.07, 13.07], [-7.59, 9.82, 9.8], [-2.16, 15.25, 13.09], [-5.42, 11.97, 9.79], [0.01, 17.42, 13.09], [-3.24, 14.18, 9.78], [-4.36, 10.89, 15.25], [-7.63, 7.61, 11.96], [-2.17, 13.07, 15.25], [-5.44, 9.78, 11.99], [0.06, 15.23, 15.3], [-3.27, 11.98, 11.98], [2.2, 17.41, 15.28], [-1.09, 14.17, 11.99], [-2.19, 10.88, 17.43], [-5.45, 7.62, 14.15], [-0.02, 13.05, 17.44], [-3.27, 9.8, 14.16], [2.35, 15.04, 17.59], [-1.09, 11.98, 14.16], [4.24, 17.55, 17.54], [1.1, 14.14, 14.17], [-0.03, 10.88, 19.61], [-3.3, 7.63, 16.36], [1.87, 13.26, 19.91], [-1.1, 9.8, 16.34], [4.18, 15.03, 19.43], [1.11, 11.96, 16.35], [-4.36, 17.42, 13.07], [-7.51, 14.12, 9.7], [-2.18, 19.59, 13.07], [-5.44, 16.35, 9.79], [-4.36, 15.25, 15.24], [-7.56, 11.93, 11.96], [-2.17, 17.42, 15.25], [-5.42, 14.15, 11.97], [0.0, 19.6, 15.25], [-3.26, 16.34, 11.99], [-4.35, 13.07, 17.42], [-7.62, 9.8, 14.16], [-2.17, 15.25, 17.42], [-5.44, 11.98, 14.16], [0.04, 17.42, 17.43], [-3.26, 14.16, 14.16], [2.16, 19.64, 17.4], [-1.05, 16.33, 14.19], [-4.35, 10.91, 19.6], [-7.62, 7.62, 16.34], [-2.17, 13.08, 19.6], [-5.45, 9.8, 16.34], [-0.04, 15.31, 19.6], [-3.27, 11.98, 16.33], [2.3, 17.57, 19.48], [-1.08, 14.15, 16.34], [4.38, 19.64, 19.61], [1.2, 16.29, 16.44], [-2.19, 10.88, 21.78], [-5.54, 7.63, 18.6], [-0.07, 13.08, 21.85], [-3.28, 9.8, 18.52], [2.17, 15.32, 21.82], [-1.1, 11.96, 18.52], [4.34, 17.42, 21.75], [0.96, 14.18, 18.56], [-4.37, 19.59, 15.24], [-7.58, 16.26, 11.93], [-4.37, 17.43, 17.4], [-7.64, 14.15, 14.14], [-2.18, 19.6, 17.42], [-5.46, 16.33, 14.14], [-4.34, 15.25, 19.58], [-7.63, 11.99, 16.33], [-2.18, 17.45, 19.58], [-5.45, 14.16, 16.33], [-0.01, 19.63, 19.6], [-3.27, 16.33, 16.33], [-4.33, 13.07, 21.77], [-7.64, 9.85, 18.49], [-2.17, 15.26, 21.77], [-5.44, 11.98, 18.5], [0.03, 17.46, 21.74], [-3.25, 14.16, 18.5], [2.18, 19.63, 21.79], [-1.1, 16.37, 18.5], [-4.37, 19.61, 19.6], [-7.64, 16.33, 16.32], [-4.31, 17.43, 21.73], [-7.62, 14.16, 18.5], [-2.18, 19.61, 21.78], [-5.44, 16.34, 18.5], [-4.32, 15.24, 23.93], [-7.61, 11.98, 20.67], [-2.17, 17.44, 23.95], [-5.42, 14.15, 20.66], [0.0, 19.61, 23.96], [-3.23, 16.34, 20.65], [-4.4, 21.78, 21.82], [-7.62, 18.51, 18.51], [-4.37, 19.6, 23.96], [-7.61, 16.31, 20.67], [-2.19, 21.77, 23.96], [-5.44, 18.52, 20.69], [-4.39, 21.76, 26.12], [-7.58, 18.43, 22.82]]}}, "run_times": ["r²SCAN relaxation of the crystal's own cell in VASP (2 atoms): 40 s on 16 vCPUs (AMD EPYC).", "r²SCAN relaxation in VASP, 2 runs (184 to 336 atoms): 498 to 731 s each on 32 vCPUs (AMD EPYC).", "a leg of a r²SCAN trajectory in VASP, 11 runs (184 to 336 atoms): 1,427 to 7,387 s each on 32 vCPUs (AMD EPYC, Intel Xeon).", "r²SCAN relaxation after a trajectory, in VASP, 2 runs (184 to 336 atoms): 854 to 1,589 s each on 32 vCPUs (Intel Xeon).", "single points in VASP (r²SCAN, PBEsol, RPBE), 3 runs (184 atoms): 218 to 260 s each on 32 vCPUs (AMD EPYC).", "single point in VASP (r²SCAN), 7 runs (184 atoms): 303 to 531 s each on 32 vCPUs (AMD EPYC, Intel Xeon).", "single points in VASP (r²SCAN, HSE06), 3 runs (184 atoms): 922 to 1,361 s each on 32 vCPUs (AMD EPYC).", "r²SCAN single point in VASP, with Bader's charges by critic2 (184 atoms): 180 s on 32 vCPUs (AMD EPYC)."]}